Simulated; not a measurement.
{"formula": "Sr2Au2Zn", "space_group": "Immm", "property": "Mössbauer parameters", "of": {"nucleus": "197Au"}, "method": {"name": "r²SCAN", "program": "dft", "known_error": "Those of linear gold(I) were 11 to 38% too small, and those of square-planar gold(III) up to 1.9 mm/s off, most of all where the measured one is near zero."}, "notes": ["Spin–orbit coupling is left out, which can move the gradients at and beside Au. In our tests it moved some heavy elements' by next to nothing, and Bi's in Bi₂Se₃ by over half.", "The line was fitted to shifts from −1.47 to +2.45 mm/s, so one outside that range may be further off."], "values": {"sites": {"Au": {"isomer_shift_mm_per_s": null, "quadrupole_splitting_mm_per_s": 2.37, "Vzz_1e21_V_per_m2": 22.4, "asymmetry": 0.01, "Vzz_axis": "along c"}}}, "structure": {"cell": {"a": 4.276, "b": 6.604, "c": 9.284}, "sites": [["Sr", "4i", 0, 0, 0.3023], ["Au", "4g", 0, 0.2492, 0], ["Zn", "2b", 0, 0.5, 0.5]], "relaxed_in": "r²SCAN", "starting_structure": "a calculated one from the Alexandria database"}, "ground_state": {"method": "r²SCAN", "program": "dft", "energy_above_hull_meV_per_atom": 55, "magnetic_order": "none"}, "notes_on_the_results": {"notes": ["The parameters are for atoms at rest. Velocities are for the γ ray of 77.3 keV. The splitting has the sign of eQVzz, for the ground level's tabulated quadrupole moment Q of +547 mb (Stone, IAEA, INDC(NDS)-0833, 2021).", "At Au the isomer shift comes out as +6.24 mm/s.", "By Löwdin's projections in the DFT code, Au's d orbitals hold 9.72 electrons, and dxy + dx²−y² − (dxz + dyz)/2 − dz² is +0.02, with z along the axis of Vzz. These counts move charge from anions to cations, so they compare only between sites with like neighbours, and to about 0.03 electron. A positive imbalance makes Vzz more positive, but uneven p orbitals, which aren't counted, often outweigh it.", "The isomer shift is against a source in Pt, from the density at the nucleus by a straight line that is fitted to the measured shifts of 12 sites. It misses those by nearly a fifth of their range, so the shift isn't given as a value.", "The remaining notes are on the crystal's structure and ground state.", "Another structure of this formula, one from Alexandria in space group C2/m, lies 40 meV per atom below the crystal."]}, "run_times": {"this_property": ["r²SCAN single point with electric field gradients (5 atoms, 3,200 k-points): 2.3 min on 4 vCPUs (Intel Xeon).", "r²SCAN single point with electric field gradients on a coarser k-mesh as a check (5 atoms, 1,536 k-points): 48 s on 4 vCPUs (Intel Xeon).", "r²SCAN single point (5 atoms, 720 k-points): 47 s on 4 vCPUs (Intel Xeon).", "Together these used 16 vCPU-minutes."]}}